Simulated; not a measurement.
{"formula": "AuAlTe2", "space_group": "Pccm", "property": "Seebeck coefficient against doping and temperature", "of": {"carriers": "electrons"}, "method": {"name": "Boltzmann equation at a constant relaxation time, on HSE06's bands with spin–orbit coupling, as our own script fitted them to its levels and r²SCAN's", "program": "The DFT code and BoltzTraP2 26.3.1", "known_error": "In our only tests with gaps over 1 eV in r²SCAN, on three oxides and TiCoSb, whose gaps reach 2.2 eV, it fell short of all 14 measured coefficients, typically by a third."}, "notes": ["BoltzTraP2 interpolated the bands from 156 k-points that symmetry leaves distinct, and misses further points near the edges by about 1 meV.", "Each mass is that of one parabolic band with as many electrons and the same conductivity or Seebeck coefficient.", "The values without an axis are for grains of all orientations side by side.", "While one sign of carrier conducts, the coefficient depends on how the relaxation time changes with energy, and not on its length. The second set of values has scattering in proportion to the density of states, which in doped crystals missed measurements by more, nearly always falling short, and sometimes had the wrong sign.", "Doping only moves the Fermi level in the static crystal's bands, which is crude at 10²¹ per cm³. Phonon drag and polarons are left out, and whether the crystal can be so doped or so heated isn't calculated.", "The remaining notes are on the crystal's structure and ground state.", "Without spin–orbit coupling, a narrow gap in r²SCAN+rVV10 of a compound of Sb, Te, Hg or Tl can be too wide as well as too narrow.", "With spin–orbit coupling a gap in r²SCAN+rVV10 is usually too narrow, so it needn't be nearer the real one than the gap without."], "caution": "Some of these results are doubtful; see the notes after them.", "structure": {"cell": {"a": 5.292, "b": 7.152, "c": 6.552}, "sites": [["Au", "2a", 0, 0, 0], ["Al", "2g", 0, 0.5, 0.25], ["Te", "4q", 0.2814, 0.2955, 0]], "relaxed_in": "r²SCAN+rVV10", "starting_structure": "a calculated one from the Alexandria database"}, "values": {"net_doping_per_cm3": [1e+18, 1e+19, 1e+20, 1e+21], "seebeck_coefficient_microvolt_per_K": {"300 K": [-352, -168, -50, null], "600 K": [-445, -252, -98, null], "900 K": [-505, -310, -141, null]}, "seebeck_coefficient_with_scattering_by_density_of_states_microvolt_per_K": {"300 K": [-300, -124, -21, null], "600 K": [-388, -197, -49, null], "900 K": [-440, -246, -80, null]}, "seebeck_coefficient_by_axis_microvolt_per_K": {"a": {"300 K": [-354, -170, -54, null], "600 K": [-451, -258, -106, null], "900 K": [-514, -319, -151, null]}, "b": {"300 K": [-353, -169, -51, null], "600 K": [-447, -254, -100, null], "900 K": [-507, -312, -143, null]}, "c": {"300 K": [-351, -166, -47, null], "600 K": [-442, -248, -93, null], "900 K": [-499, -304, -134, null]}}, "conductivity_over_relaxation_time_1e18_per_ohm_m_s": {"300 K": [0.086, 0.84, 7.0, null], "600 K": [0.079, 0.78, 6.7, null], "900 K": [0.073, 0.72, 6.4, null]}, "conductivity_over_relaxation_time_by_axis_1e18_per_ohm_m_s": {"a": {"300 K": [0.047, 0.46, 4.1, null], "600 K": [0.044, 0.44, 4.0, null], "900 K": [0.042, 0.42, 3.9, null]}, "b": {"300 K": [0.098, 0.96, 8.2, null], "600 K": [0.091, 0.9, 7.9, null], "900 K": [0.084, 0.83, 7.6, null]}, "c": {"300 K": [0.11, 1.1, 8.7, null], "600 K": [0.1, 1.0, 8.3, null], "900 K": [0.091, 0.9, 7.8, null]}}, "undoped_seebeck_coefficient_microvolt_per_K": {"900 K": -151}, "undoped_seebeck_coefficient_with_scattering_by_density_of_states_microvolt_per_K": {"900 K": -431}, "undoped_seebeck_coefficient_by_axis_microvolt_per_K": {"a": {"900 K": 60}, "b": {"900 K": -514}, "c": {"900 K": -28}}, "undoped_conductivity_over_relaxation_time_1e18_per_ohm_m_s": {"900 K": 0.00068}, "undoped_conductivity_over_relaxation_time_by_axis_1e18_per_ohm_m_s": {"a": {"900 K": 0.00049}, "b": {"900 K": 0.0006}, "c": {"900 K": 0.00095}}, "undoped_carriers_of_each_sign_per_cm3": {"900 K": 5600000000000000.0}, "fermi_level_above_the_conduction_band_bottom_eV": {"300 K": [-0.04, 0.04, 0.21, null], "600 K": [-0.14, -0.01, 0.19, null], "900 K": [-0.26, -0.07, 0.17, null]}, "conductivity_mass_in_electron_masses": {"300 K": [0.33, 0.34, 0.4, null], "600 K": [0.36, 0.36, 0.42, null], "900 K": [0.39, 0.39, 0.44, null]}, "seebeck_mass_in_electron_masses": {"300 K": [0.33, 0.34, 0.36, null], "600 K": [0.34, 0.35, 0.38, null], "900 K": [0.36, 0.37, 0.4, null]}, "highest_power_factor_over_relaxation_time_1e10_W_per_m_K2_s": {"300 K": 2.4, "600 K": 6.7, "900 K": 14}, "doping_at_that_power_factor_per_cm3": {"300 K": 2e+19, "600 K": 5e+19, "900 K": 5e+20}, "seebeck_coefficient_at_that_power_factor_microvolt_per_K": {"300 K": -134, "600 K": -131, "900 K": -73}, "with_a_coefficient_of_at_least_100_microvolt_per_K": {"highest_power_factor_over_relaxation_time_1e10_W_per_m_K2_s": {"900 K": 13}, "doping_at_that_power_factor_per_cm3": {"900 K": 2e+20}, "seebeck_coefficient_at_that_power_factor_microvolt_per_K": {"900 K": -101}}, "gap_of_these_bands_eV": 1.38}, "ground_state": {"method": "r²SCAN+rVV10", "program": "dft", "energy_above_hull_meV_per_atom": 32, "magnetic_order": "none"}, "notes_on_the_results": {"notes": ["The bands are r²SCAN's, corrected by a fit to HSE06's own levels at 41 k-points. Near the edges the fit misses a point that is left out of it by about 7 meV, on average.", "The bands have a gap of 1.38 eV, against a gap of 1.07 eV in r²SCAN with spin–orbit coupling.", "Within 0.3 eV of their bottom, the conduction bands have minima at Γ (one valley).", "The undoped values hang on the gap, and the coefficient above all on the assumption that electrons and holes have the same relaxation time. At 900 K they hold only for a perfect crystal, since a real one's defects can outnumber so few carriers. At 300 and 600 K the gap is too wide for the sums to give them.", "A null Seebeck coefficient at one doping is where the Fermi level would lie over 0.5 eV beyond the gap, which wasn't calculated.", "The highest power factor is sought among the dopings of 10¹⁷ to 10²¹ per cm³ that give the coefficient the carriers' own sign, and leave the Fermi level within 0.5 eV of the gap. At 900 K it is still rising at one of those limits. At 900 K its coefficient is under 100 μV/K in size, so the carriers' own conduction of heat would leave a poor thermoelectric.", "The remaining notes are on the crystal's structure and ground state.", "Another structure of this formula, one from OQMD in space group Ibam, lies 24 meV per atom below the crystal."]}, "run_times": {"this_property": ["r²SCAN single point, 2 runs (8 atoms): 11 s (48 k-points) and 13 s (160 k-points) on 4 vCPUs (AMD EPYC).", "r²SCAN single point with band energies, 3 runs (8 atoms, 48 k-points): from 7 s (bands at 8 k-points) to 13 s (bands at 72 k-points) on 4 vCPUs (AMD EPYC), summing to 28 s.", "r²SCAN+SOC single point with band energies, 4 runs (8 atoms, 48 k-points): from 5 s (bands at 9 k-points) to 41 s (bands at 88 k-points) on 16 vCPUs, summing to 1.7 min.", "Gaussian-process model of a hybrid's correction to the bands, 3 runs: 1 to 2 s each on 4 vCPUs (AMD EPYC), summing to 4 s.", "HSE06+SOC single point with band energies, 2 runs (8 atoms, 16 k-points, light settings): 1.8 min (bands at 14 k-points) and 2.1 min (bands at 18 k-points) on 16 vCPUs (Intel Xeon).", "BoltzTraP2, band interpolation and Boltzmann transport (8 atoms, 7 bands, 156 irreducible k-points): 4 s on 4 vCPUs (AMD EPYC).", "BoltzTraP2, band interpolation and search for valleys (8 atoms, 7 bands, 156 irreducible k-points): 2 s on 4 vCPUs (AMD EPYC).", "Together these used 94 vCPU-minutes."]}}